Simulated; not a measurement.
{"formula": "KMoO(PO4)Cl", "space_group": "P4/nmm", "property": "band gap and magnetic moments under pressure", "method": {"name": "r²SCAN+U (U = 2.7 eV on Mo), from cells of slightly less and more volume with the shape and atoms relaxed, at 0 K", "program": "dft", "known_error": "In our tests of r²SCAN on nine mostly stiff crystals without moments, the gap's dE/d ln V was on average 1.0 eV from the measured one and its dE/dP 7 meV per GPa, though a soft crystal's error per GPa can be many times that, and those tests say nothing of a magnet's slopes."}, "notes": ["The remaining notes are on the crystal's structure and ground state.", "The gap in r²SCAN+U may be too narrow, but a U on Mo or W can also open a gap in a crystal that is really a metal.", "r²SCAN+U can choose the wrong magnetic order, or give one to a crystal that really has none.", "A U can give moments to a compound with one d electron that really has none, as it does the metal SrVO₃, and VO₂, whose ions really pair."], "caution": "Some of these results are doubtful; see the notes after them.", "structure": {"origin_choice": 2, "cell": {"a": 6.464, "c": 7.342}, "sites": [["K", "2a", 0.75, 0.25, 0], ["Mo", "2c", 0.25, 0.25, 0.4073], ["P", "2b", 0.75, 0.25, 0.5], ["O", "2c", 0.25, 0.25, 0.6332], ["O", "8i", 0.25, 0.5625, 0.3716], ["Cl", "2c", 0.25, 0.25, 0.0518]], "relaxed_in": "r²SCAN+U (U = 2.7 eV on Mo)", "starting_structure": "a calculated one from the Materials Project"}, "values": {"gap_slope_with_pressure_meV_per_GPa": 15.5, "gap_slope_with_log_volume_eV": -0.66, "least_direct_gap_slope_with_log_volume_eV": -0.68, "log_moment_slope_with_log_volume": 0.08, "hydrostatic_bulk_modulus_GPa": 42.4}, "ground_state": {"method": "r²SCAN+U", "program": "dft", "energy_above_hull_meV_per_atom": 0, "band_gap_eV": 2.34, "magnetic_order": "antiferromagnetic"}, "notes_on_the_results": {"notes": ["With 2% less and more volume (steps of 0.02 in ln V), and the shape and atoms relaxed, in the same magnetic order, the pressure changes by +0.93 and −0.76 GPa, which is a bulk modulus of 42.4 GPa. Each 1% of volume changes a by 0.14% and c by 0.72%.", "The r²SCAN+U gap changes by +13 meV when squeezed and by −14 meV when stretched, so dE/d ln V is −0.66 eV and dE/dP is 15.5 meV per GPa.", "The least direct gap changes by +13 meV when squeezed and by −14 meV when stretched, so its dE/d ln V is −0.68 eV and its dE/dP is 16.1 meV per GPa.", "The integral of the spin density's size, which is 0.14 μB per atom, changes by −0.17% when squeezed and by +0.15% when stretched, so d ln m/d ln V is 0.08.", "In this method a strain lowers the structure's energy, so it is mechanically unstable, and these results are for it with its symmetry kept.", "A slope of under 1 eV in the volume is within the method's error, so even its sign is unsure."]}, "run_times": {"this_property": ["r²SCAN+U relaxation in a fixed cell, 8 runs (36 atoms, 75 k-points, spin-polarised): from 30 s (2 steps) to 65 s (5 steps) on 16 vCPUs (AMD EPYC), summing to 6.0 min.", "r²SCAN+U single point with band energies, 3 runs (36 atoms, 75 k-points, bands at 25 k-points, spin-polarised): 35 to 38 s each on 16 vCPUs (AMD EPYC), summing to 1.8 min.", "Together these used 2.1 vCPU-hours."]}}